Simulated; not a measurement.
{"series": "Films of MgNiGe (space group Pnma) with diffuse faces", "what_changes": "the face and the current's direction", "about": "These values are gathered from the members' own records, and the series may have further members that aren't given here. A pair of members is compared in the methods that have both. The methods disagree on it if two put it in opposite orders, each by more than any stated margin, and it's otherwise too close to tell if one is within that margin. Signs are counted likewise. A percentage is null where the mean size is within the margin. Agreement between methods doesn't show that they're right.", "quantities": [{"quantity": "the resistivity at 10 nm and 295 K, in µΩ cm", "methods_and_checks": ["Plane-wave PAW DFT, on perfect crystals, each at its functional's own 0 K lattice. Each film or square line is a flawless single crystal at 295 K, with the bulk's bands, and with walls that are assumed to scatter every electron diffusely. Grain boundaries, liners, surface states and confinement are left out, so the narrowest widths only show that model's limit. It's solved in the relaxation-time approximation, in which each state takes the transport time of the nearest patch of the Fermi surface in the bulk's full Boltzmann solution for scattering by phonons. A mean is over 192 evenly spread orientations, as for long grains in series. This model passed its lab check on elemental metals' films. With diffuse faces the main method differed from 16 measured rises in resistivity of thin single-crystal films, of 6 elemental metals and nearly all from one laboratory, by 39% on average (12 too low), where our limit for passing is 50%, and gave about half of the one magnet's. It differed from 12 less certain values by a factor of 1.5 on average. An earlier study of this model missed a stricter limit on more films. Lines are unchecked. No compound has a firm check. The indices count a conventional cell whose a, b and c are 6.45, 4.04 and 6.88 Å."], "members": [{"member": "(001), with the current along [010]", "r²SCAN": 17.8, "PBEsol": 17.7, "RPBE": 19.4}, {"member": "(001), with the current at right angles to [010]", "r²SCAN": 40.2, "PBEsol": 37.1, "RPBE": 41.2}, {"member": "(100), with the current along [010]", "r²SCAN": 16.4, "PBEsol": 16.2, "RPBE": 17.9}, {"member": "(100), with the current at right angles to [010]", "r²SCAN": 23.7, "PBEsol": 23.2, "RPBE": 25.8}, {"member": "(010), with the current along [100]", "r²SCAN": 44.9, "PBEsol": 41.6, "RPBE": 46.6}, {"member": "(010), with the current at right angles to [100]", "r²SCAN": 24.4, "PBEsol": 24.0, "RPBE": 27.2}, {"member": "(110), with the current along [001]", "r²SCAN": 24.7, "PBEsol": 24.3, "RPBE": 27.3}, {"member": "(110), with the current at right angles to [001]", "r²SCAN": 36.8, "PBEsol": 34.2, "RPBE": 38.0}, {"member": "(101), with the current along [010]", "r²SCAN": 17.2, "PBEsol": 17.1, "RPBE": 18.8}, {"member": "(101), with the current at right angles to [010]", "r²SCAN": 35.1, "PBEsol": 33.5, "RPBE": 37.2}, {"member": "(011), with the current along [100]", "r²SCAN": 45.6, "PBEsol": 42.3, "RPBE": 46.9}, {"member": "(011), with the current at right angles to [100]", "r²SCAN": 25.7, "PBEsol": 25.2, "RPBE": 27.8}, {"member": "(111), with the current along [1-10]", "r²SCAN": 36.6, "PBEsol": 33.9, "RPBE": 37.6}, {"member": "(111), with the current at right angles to [1-10]", "r²SCAN": 26.6, "PBEsol": 26.0, "RPBE": 28.9}], "agreement": {"margin": 0.3, "all methods": {"on_each_member's_sign": {"agree": 14, "disagree": 0}, "on_each_pair's_order": {"agree": 88, "disagree": 0, "too_close_to_tell": 3}}, "PBEsol against r²SCAN": {"on_each_member's_sign": {"agree": 14, "disagree": 0}, "on_each_pair's_order": {"agree": 89, "disagree": 0, "too_close_to_tell": 2}, "mean_difference": -1.39, "mean_absolute_difference_as_percent_of_the_mean_size": 4.7, "mean_absolute_difference_in_changes_between_members_as_percent_of_their_mean_size": 12.5}, "RPBE against r²SCAN": {"on_each_member's_sign": {"agree": 14, "disagree": 0}, "on_each_pair's_order": {"agree": 88, "disagree": 0, "too_close_to_tell": 3}, "mean_difference": 1.78, "mean_absolute_difference_as_percent_of_the_mean_size": 6.0, "mean_absolute_difference_in_changes_between_members_as_percent_of_their_mean_size": 5.7}}}]}